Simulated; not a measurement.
{"material": "amorphous Si₃₈Hf₃₆La₂₆ oxide", "nominal_atomic_percent": {"Hf": 12.54, "La": 9.06, "O": 65.16, "Si": 13.24}, "how_its_cells_were_made": "The learned potential PET-MAD-S 1.6 cooled 6 melts of about 100 atoms (starting temperature 4200 to 4500 K) at 93 to 98 K/ps, with its pressure corrected to DFT's, to 45% of their starting temperature, and then to 300 K in a few ps. VASP, in r²SCAN+rVV10 without spin, then relaxed each glass's atoms and volume at 0 K. Springs kept the hot anions from pairing. So fast a quench leaves more disorder than a real glass has, and the composition may really crystallise or unmix.", "cell": "Number 4 of 6. One cell's values scatter about the glass's.", "atoms_in_the_cell": {"Hf": 13, "La": 8, "O": 64, "Si": 13}, "structure": {"method": "A learned potential's quench, last relaxed in r²SCAN+rVV10 by our DFT code.", "cubic_cell_side_angstrom": 10.964, "positions_angstrom": {"Hf": [[8.14, 4.66, 2.62], [0.72, 1.65, 5.93], [2.15, 3.38, 8.65], [6.23, 7.87, 3.26], [5.32, 4.35, 3.93], [4.83, 2.76, 7.03], [2.46, 4.61, 5.79], [2.99, 7.47, 3.69], [7.95, 2.71, 5.41], [8.55, 7.34, 0.81], [3.66, 10.27, 1.4], [8.17, 10.23, 9.21], [7.34, 9.77, 6.09]], "La": [[4.25, 10.77, 8.76], [1.5, 7.33, 7.33], [5.02, 2.86, 0.5], [0.33, 9.17, 0.23], [1.11, 5.4, 1.05], [5.25, 6.96, 6.59], [10.38, 1.92, 2.57], [5.11, 0.57, 4.33]], "O": [[5.67, 8.83, 5.32], [1.64, 7.32, 9.76], [9.9, 1.96, 5.44], [6.56, 9.85, 8.02], [2.81, 9.4, 10.6], [3.19, 1.13, 0.45], [4.55, 4.62, 6.09], [10.45, 8.45, 6.76], [4.49, 0.82, 6.68], [2.25, 9.11, 4.66], [7.16, 9.32, 1.87], [0.66, 5.33, 5.38], [3.0, 6.75, 5.66], [9.64, 8.8, 1.97], [8.48, 1.28, 8.86], [1.04, 6.86, 3.32], [5.76, 2.69, 5.06], [10.23, 5.03, 3.02], [2.23, 5.21, 7.76], [7.97, 9.08, 4.17], [5.57, 0.5, 1.84], [2.99, 6.98, 1.63], [5.04, 6.51, 4.14], [9.56, 4.35, 9.31], [7.26, 0.64, 5.4], [4.44, 8.92, 2.85], [4.1, 2.73, 3.02], [10.11, 6.07, 7.48], [2.07, 1.24, 9.12], [1.49, 3.19, 10.55], [5.24, 9.82, 0.05], [8.78, 4.07, 6.66], [0.54, 0.74, 0.49], [1.53, 3.29, 2.06], [4.29, 7.05, 10.28], [7.2, 4.75, 4.51], [0.25, 3.38, 7.51], [5.8, 1.38, 9.48], [4.13, 3.35, 8.86], [8.9, 0.26, 2.76], [9.36, 3.47, 0.95], [6.25, 4.06, 2.16], [10.42, 6.87, 0.46], [7.28, 3.31, 10.13], [7.87, 6.74, 2.7], [3.1, 0.3, 3.22], [1.73, 9.58, 2.16], [5.66, 6.91, 1.51], [3.54, 8.38, 8.23], [8.25, 8.51, 10.24], [8.96, 10.4, 7.1], [0.72, 0.36, 4.21], [10.35, 9.83, 9.06], [6.78, 2.77, 7.52], [3.07, 4.85, 3.73], [7.66, 0.11, 0.03], [7.87, 7.62, 6.68], [8.46, 2.85, 3.48], [3.91, 4.85, 0.67], [0.71, 10.85, 6.94], [1.76, 2.87, 4.55], [9.7, 6.87, 4.9], [8.02, 5.45, 0.36], [2.63, 2.72, 6.76]], "Si": [[4.31, 6.4, 0.83], [3.1, 8.0, 9.78], [1.72, 1.53, 10.71], [10.87, 6.03, 4.13], [9.39, 7.16, 6.45], [8.59, 9.7, 2.79], [1.84, 10.31, 3.65], [2.6, 3.32, 3.22], [8.64, 4.11, 10.62], [10.45, 9.97, 7.45], [7.15, 2.13, 8.97], [6.47, 10.48, 0.88], [9.92, 4.39, 7.7]]}}, "density": {"method": "The volume that VASP's r²SCAN+rVV10 gave after the learned potential's quench.", "known_error": "It was 4% from the measured density (root mean square) in 45 oxide glasses and dense films.", "g_per_cm3": 6.07}, "thermal_conductivity": {"method": "Calculated by the harmonic theory of Allen and Feldman, in r²SCAN+rVV10 without spin, by our plane-wave PAW DFT code. That relaxed the cell's atoms again at its volume, to 0.003 eV/Å, and found its force constants by perturbation theory, at 500 eV and Γ. They were interpolated to 4×4×4 wavevectors, with the long-ranged forces of the Born charges. A mode's diffusivity sums its couplings to the others by the heat flux, and we gave that sum's delta function a Gaussian's standard deviation of 1.2 meV, which is four spacings of the lower half of the modes. The modes have Bose–Einstein statistics, and the structure is frozen at every temperature. Anharmonicity, the long free paths of sound waves, any electrons' heat and a film's interfaces are left out.", "known_error": "It usually reads low, and it failed its check on films. For about 55 bulk oxide glasses at room temperature, it gave a median 0.8 of the measured value, and 0.65 to 1.1 for eight in ten. About a quarter of those were measured as diffusivities, which we multiplied by our own heat capacities. For 19 oxide and nitride films the median was 0.8 too, but that range was 0.5 to 1.6, and it predicted the changes between one laboratory's films no better than assuming none. In–Zn and In–Ga–Zn oxides read 0.45 to 0.75, and no oxide of Hf or Zr could be checked. Other temperatures are nearly unchecked, and the cold values can be much lower still, as Si₃N₄'s was at 100 K.", "at_300_k_w_per_m_k": 0.633, "along_x_y_and_z_at_300_k_w_per_m_k": [0.628, 0.656, 0.615], "by_temperature_w_per_m_k": {"100 K": 0.332, "150 K": 0.447, "200 K": 0.53, "250 K": 0.59, "300 K": 0.633, "400 K": 0.689, "500 K": 0.722, "600 K": 0.742}}, "dielectric_response": {"method": "Perturbation theory in r²SCAN+rVV10 by our DFT code, on a shifted 2×2×2 mesh, with the ions' part from the harmonic modes at Γ. One soft mode can dominate that part in a cell.", "known_error": "These weren't themselves checked against measurements. In 356 oxide cells both constants were a median 2% above those of a method in VASP, whose static constant erred by about 25% against measured oxides. That one was 1.6 to 1.8 times too high for five of nine films with much La or Zr, and only 0.4 to 0.6 of the four highest measured constants, those of Nb₂O₅, SrTa₂O₆, LaLuO₃ and a bismuth borate.", "electronic_dielectric_constant": 3.49, "static_dielectric_constant": 14.0, "mean_born_charges_e": {"Hf": 4.68, "La": 4.16, "O": -2.15, "Si": 3.33}}, "run_times": ["r²SCAN+rVV10 relaxation, perturbation theory with a field and Allen–Feldman sums in our DFT code (98 atoms): 619 s on 16 vCPUs (AMD EPYC)."]}